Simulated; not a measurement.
{"formula": "TlCu5V3O13", "space_group": "P-1", "property": "electric field gradients and quadrupole couplings", "method": {"name": "r²SCAN+U (U = 3 eV on Cu and 1 eV on V)", "program": "dft", "known_error": "In our tests on 74 crystals, none a known magnet or with a U, 83 quadrupole couplings lay typically 10% from the measured ones, but small ones can be far off, and in four salts with nearly degenerate d orbitals Fe's Mössbauer splittings were mostly 1.6 to 3 times too large."}, "notes": ["The gradients are for atoms at rest. Vzz is the tensor's principal value of largest size. A coupling is the size of eQVzz/h, for the isotope's tabulated quadrupole moment Q (Stone, IAEA, INDC(NDS)-0833, 2021). A site's number counts its element's sites in the structure's order.", "Spin–orbit coupling is left out, which can move the gradients at and beside Tl. In our tests it moved some heavy elements' by next to nothing, and Bi's in Bi₂Se₃ by over half.", "We haven't compared a gradient at Tl with measurement, so the known error doesn't cover it.", "The gradients are those of the magnetic state, whose order, uneven filling of the orbitals or slight distortion can give a site a gradient or an asymmetry that the structure's symmetry forbids. Where it makes a site's atoms differ, the largest is given. An NQR line leaves out the hyperfine field of that order, which would split it.", "The remaining notes are on the crystal's structure and ground state.", "In our tests on ten oxides and oxychlorides of divalent Cu, the gap in r²SCAN with a U missed measured ones by 0.4 eV on average, and was from 1.0 too narrow to 0.4 too wide.", "r²SCAN+U can choose the wrong magnetic order, or give one to a crystal that really has none.", "Where Cu is beyond divalent, the gap and the moments can be false: r²SCAN with a U gave both to LaCuO₃, whose films are paramagnetic metals (Wang et al., arXiv:2504.07369, 2025)."], "caution": "Some of these results are doubtful; see the notes after them.", "structure": {"cell": {"a": 6.095, "b": 8.252, "c": 10.757, "alpha": 97.68, "beta": 92.21, "gamma": 90.33}, "sites": [["Tl", "2i", 0.2483, 0.019, 0.4053], ["Cu", "2i", 0.0006, 0.6033, 0.7723], ["Cu", "2i", 0.2345, 0.1109, 0.1086], ["Cu", "2i", 0.2564, 0.3087, 0.6474], ["Cu", "2i", 0.268, 0.3562, 0.9398], ["Cu", "2i", 0.4936, 0.3945, 0.2324], ["V", "2i", 0.242, 0.62, 0.4936], ["V", "2i", 0.256, 0.6831, 0.1185], ["V", "2i", 0.2565, 0.9742, 0.7901], ["O", "2i", 0.0086, 0.7248, 0.4667], ["O", "2i", 0.0192, 0.6274, 0.1864], ["O", "2i", 0.0285, 0.8468, 0.7811], ["O", "2i", 0.241, 0.3441, 0.1187], ["O", "2i", 0.2416, 0.8826, 0.1129], ["O", "2i", 0.2465, 0.549, 0.6558], ["O", "2i", 0.2559, 0.4602, 0.3817], ["O", "2i", 0.2515, 0.0794, 0.6658], ["O", "2i", 0.2669, 0.5912, 0.9658], ["O", "2i", 0.2673, 0.1166, 0.9238], ["O", "2i", 0.4567, 0.7418, 0.4792], ["O", "2i", 0.4781, 0.847, 0.7804], ["O", "2i", 0.4937, 0.365, 0.8002]], "relaxed_in": "r²SCAN+U (U = 3 eV on Cu and 1 eV on V)", "starting_structure": "a measured one from the Crystallography Open Database"}, "values": {"sites": {"Tl": {"Vzz_1e21_V_per_m2": -2.96, "asymmetry": 0.67}, "Cu1": {"Vzz_1e21_V_per_m2": -17.7, "asymmetry": 0.6, "Vzz_axis": "at 90° to its shortest bond (to O)", "isotope": "63Cu", "quadrupole_coupling_size_MHz": 94.0, "highest_NQR_line_MHz": 49.8}, "Cu2": {"Vzz_1e21_V_per_m2": 19.9, "asymmetry": 0.29, "Vzz_axis": "along b (towards a neighbouring O)", "isotope": "63Cu", "quadrupole_coupling_size_MHz": 106, "highest_NQR_line_MHz": 53.7}, "Cu3": {"Vzz_1e21_V_per_m2": -19.5, "asymmetry": 0.52, "Vzz_axis": "at 88° to its shortest bond (to O)", "isotope": "63Cu", "quadrupole_coupling_size_MHz": 104, "highest_NQR_line_MHz": 54.0}, "Cu4": {"Vzz_1e21_V_per_m2": -16.2, "asymmetry": 0.99, "isotope": "63Cu", "quadrupole_coupling_size_MHz": 86.4, "highest_NQR_line_MHz": 49.7}, "Cu5": {"Vzz_1e21_V_per_m2": -16.9, "asymmetry": 0.73, "Vzz_axis": "at 89° to its shortest bond (to O)", "isotope": "63Cu", "quadrupole_coupling_size_MHz": 90.1, "highest_NQR_line_MHz": 48.9}, "V1": {"Vzz_1e21_V_per_m2": 1.83, "asymmetry": 0.56, "isotope": "51V", "quadrupole_coupling_size_MHz": 2.3, "highest_NQR_line_MHz": 0.476}, "V2": {"Vzz_1e21_V_per_m2": -1.8, "asymmetry": 0.68, "isotope": "51V", "quadrupole_coupling_size_MHz": 2.27, "highest_NQR_line_MHz": 0.462}, "V3": {"Vzz_1e21_V_per_m2": -1.38, "asymmetry": 0.27, "isotope": "51V", "quadrupole_coupling_size_MHz": 1.73, "highest_NQR_line_MHz": 0.369}, "O1": {"Vzz_1e21_V_per_m2": 3.87, "asymmetry": 0.67, "isotope": "17O", "quadrupole_coupling_size_MHz": 2.4, "highest_NQR_line_MHz": 0.669}, "O2": {"Vzz_1e21_V_per_m2": -3.48, "asymmetry": 0.7, "isotope": "17O", "quadrupole_coupling_size_MHz": 2.15, "highest_NQR_line_MHz": 0.598}, "O3": {"Vzz_1e21_V_per_m2": -3.91, "asymmetry": 0.53, "isotope": "17O", "quadrupole_coupling_size_MHz": 2.42, "highest_NQR_line_MHz": 0.691}, "O4": {"Vzz_1e21_V_per_m2": 2.45, "asymmetry": 0.54, "isotope": "17O", "quadrupole_coupling_size_MHz": 1.51, "highest_NQR_line_MHz": 0.432}, "O5": {"Vzz_1e21_V_per_m2": 4.3, "asymmetry": 0.44, "isotope": "17O", "quadrupole_coupling_size_MHz": 2.66, "highest_NQR_line_MHz": 0.771}, "O6": {"Vzz_1e21_V_per_m2": 1.36, "asymmetry": 0.8, "isotope": "17O", "quadrupole_coupling_size_MHz": 0.844, "highest_NQR_line_MHz": 0.231}, "O7": {"Vzz_1e21_V_per_m2": -1.87, "asymmetry": 0.85, "isotope": "17O", "quadrupole_coupling_size_MHz": 1.15, "highest_NQR_line_MHz": 0.313}, "O8": {"Vzz_1e21_V_per_m2": 4.3, "asymmetry": 0.38, "isotope": "17O", "quadrupole_coupling_size_MHz": 2.66, "highest_NQR_line_MHz": 0.777}, "O9": {"Vzz_1e21_V_per_m2": 3.64, "asymmetry": 0.38, "isotope": "17O", "quadrupole_coupling_size_MHz": 2.25, "highest_NQR_line_MHz": 0.658}, "O10": {"Vzz_1e21_V_per_m2": -4.91, "asymmetry": 0.41, "isotope": "17O", "quadrupole_coupling_size_MHz": 3.04, "highest_NQR_line_MHz": 0.883}, "O11": {"Vzz_1e21_V_per_m2": 1.98, "asymmetry": 0.8, "isotope": "17O", "quadrupole_coupling_size_MHz": 1.22, "highest_NQR_line_MHz": 0.334}, "O12": {"Vzz_1e21_V_per_m2": -3.75, "asymmetry": 0.8, "isotope": "17O", "quadrupole_coupling_size_MHz": 2.32, "highest_NQR_line_MHz": 0.634}, "O13": {"Vzz_1e21_V_per_m2": -2.72, "asymmetry": 0.7, "isotope": "17O", "quadrupole_coupling_size_MHz": 1.68, "highest_NQR_line_MHz": 0.468}}}, "ground_state": {"method": "r²SCAN+U", "program": "dft", "energy_above_hull_meV_per_atom": 3, "magnetic_order": "antiferromagnetic", "kind_of_order_is_decided_in_this_method": false}, "notes_on_the_results": {"notes": ["By Löwdin's projections, Cu1's d orbitals hold 9.25 electrons, and dxy + dx²−y² − (dxz + dyz)/2 − dz² is −0.63, with z along the axis of Vzz; Cu2's d orbitals hold 9.24 electrons, and dxy + dx²−y² − (dxz + dyz)/2 − dz² is +0.66, with z along the axis of Vzz; Cu3's d orbitals hold 9.23 electrons, and dxy + dx²−y² − (dxz + dyz)/2 − dz² is −0.66, with z along the axis of Vzz. These counts move charge from anions to cations, so they compare only between sites with like neighbours, and to about 0.03 electron. A positive imbalance makes Vzz more positive, but uneven p orbitals, which aren't counted, often outweigh it.", "Where the asymmetry is near 1, Vzz's sign and axis say little.", "The remaining notes are on the crystal's structure and ground state.", "The magnetic order is undecided, since the lowest states are too close to rank with confidence.", "The gap depends on the order: in r²SCAN+U and on the same k-points, another state, with a net moment of 1.0 μB per formula unit, has a gap that is 0.09 eV narrower.", "The electrons with a U may settle in several states, and this is the lowest that a search found in this cell."]}, "run_times": {"this_property": ["r²SCAN+U single point with electric field gradients (44 atoms, 72 k-points, spin-polarised): 4.7 min on 16 vCPUs (AMD EPYC).", "r²SCAN+U single point (44 atoms, 72 k-points, spin-polarised): 5.4 min on 16 vCPUs (AMD EPYC).", "Together these used 2.7 vCPU-hours."]}}